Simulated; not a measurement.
{"formula": "Ca2Pd3Sb", "space_group": "R-3m", "property": "Mössbauer parameters", "of": {"nucleus": "121Sb"}, "method": {"name": "r²SCAN", "program": "dft", "known_error": "In our tests its isomer shifts missed 16 measured ones by 0.5 mm/s on average, and its quadrupole couplings missed 83 measured ones of various elements, three of them Sb's, by 10% in the median."}, "notes": ["The parameters are for atoms at rest. Velocities are for the γ ray of 37.13 keV. The coupling is eQVzz, for the ground level's tabulated quadrupole moment Q of −543 mb (Stone, IAEA, INDC(NDS)-0833, 2021).", "The isomer shift is against InSb, from the density at the nucleus by a straight line that is fitted to the measured shifts of 16 sites. In our tests that line put InSb itself at +0.47 mm/s, and not at zero. How well it ranks similar crystals hasn't been tested.", "Spin–orbit coupling is left out, which can move the gradients at and beside Sb. In our tests it moved some heavy elements' by next to nothing, and Bi's in Bi₂Se₃ by over half."], "structure": {"cell": {"a": 5.669, "c": 13.074}, "sites": [["Ca", "6c", 0, 0, 0.3746], ["Pd", "9d", 0.5, 0, 0.5], ["Sb", "3a", 0, 0, 0]], "relaxed_in": "r²SCAN", "starting_structure": "a calculated one from the Alexandria database"}, "values": {"sites": {"Sb": {"isomer_shift_mm_per_s": 2.09, "quadrupole_coupling_mm_per_s": -3.55, "Vzz_1e21_V_per_m2": 8.09, "asymmetry": 0, "Vzz_axis": "along c"}}}, "ground_state": {"method": "r²SCAN", "program": "dft", "energy_above_hull_meV_per_atom": 39, "magnetic_order": "none"}, "notes_on_the_results": {"notes": ["By Löwdin's projections, Sb's valence shell holds 1.51 s and 3.66 p electrons, of which the p orbital along the axis of Vzz holds 1.13 electrons, and the two across it 1.27 each on average. These counts move charge from anions to cations, so they compare only between sites with like neighbours, and to about 0.03 electron. In our tests an imbalance of under 0.2 electron followed the gradient poorly. In a few test crystals an s electron was worth about −19 mm/s of shift, and a p electron +1."]}, "run_times": {"this_property": ["r²SCAN single point with electric field gradients (6 atoms, 15×15×15 k-mesh): 8 s on 16 vCPUs (AMD EPYC).", "r²SCAN single point with electric field gradients (6 atoms, 12×12×12 k-mesh): 30 s on 4 vCPUs (Intel Xeon).", "r²SCAN single point (6 atoms, 9×9×9 k-mesh): 19 s on 4 vCPUs (Intel Xeon).", "Together these used 5.4 vCPU-minutes."]}}